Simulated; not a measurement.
{"formula": "SnV3Br8", "space_group": "R-3m", "property": "refractive index and optical absorption", "method": {"name": "r²SCAN+U+rVV10 by independent particles, moved to HSE06's gap, without excitons, local fields, phonons or spin–orbit coupling", "program": "dft", "known_error": "We have no test on magnets, and in our tests on 54 other crystals with direct gaps over 1.2 eV, it missed the refractive index measured below the gap by 3% on average."}, "notes": ["In a magnet one shift for all transitions is crude, and those within an ion's own shell, which colour many such crystals, are missing. Local fields would lower the index and the absorption most for light polarised perpendicular to its layers. In our tests on four layered semiconductors, that index less the one within the layers was 0.2 to 0.6 too high, so a large birefringence may be half the real one, and a small one many times too small or of the wrong sign.", "The onsets share the error of HSE06's gap. In our tests on 44 magnetic insulators of 3d metals, HSE06 missed the measured gap, mostly an edge of absorption, by 0.7 eV on average, and was usually too wide.", "The remaining notes are on the crystal's structure and ground state.", "In our tests on five chlorides and bromides, the gap in r²SCAN with a U was up to 1.5 eV too narrow.", "r²SCAN+U+rVV10 can choose the wrong magnetic order, or give one to a crystal that really has none."], "caution": "The crystal's structure or ground state is in some doubt; see the notes after the results.", "values": {"refractive_index_at_long_wavelengths": 2.07, "electronic_permittivity": 4.28, "refractive_index_at_589_nm": 2.14, "refractive_index_at_589_nm_by_polarisation": {"across c": 2.18, "along c": 2.07}, "birefringence_at_long_wavelengths": 0.093, "birefringence_at_589_nm": 0.107, "abbe_number": 18, "onset_of_direct_absorption_at_1_per_μm_eV": 3.31, "onset_above_band_gap_eV": 0.1, "onset_of_direct_absorption_at_10_per_μm_eV": 3.97, "direct_absorption_at_589_nm_per_μm": 0, "efficiency_of_an_ideal_solar_cell_0.5_μm_thick_by_direct_absorption_percent": 1.9}, "structure": {"cell": {"a": 7.895, "c": 18.718}, "sites": [["Sn", "3a", 0, 0, 0], ["V", "9e", 0.5, 0, 0], ["Br", "6c", 0, 0, 0.2559], ["Br", "18h", 0.1522, 0.8478, 0.5847]], "relaxed_in": "r²SCAN+U+rVV10 (U = 1 eV on V)", "starting_structure": "a calculated one from the Alexandria database"}, "ground_state": {"method": "r²SCAN+U+rVV10", "program": "dft", "energy_above_hull_meV_per_atom": 47, "magnetic_order": "antiferromagnetic", "kind_of_order_is_decided_in_this_method": false}, "notes_on_the_results": {"notes": ["Every transition is moved up by 0.65 eV, which makes the least direct gap 3.25 eV, as in HSE06. The band gap in HSE06 is 3.21 eV, and without phonons nothing is absorbed between the two.", "The transition across r²SCAN+U+rVV10's least direct gap is forbidden or nearly so: its Kane energy 2|p|²/m is under 0.01 eV. The first transition at that point whose mean Kane energy is 1 eV or more lies 1.27 eV higher.", "Some polarisation reaches 1 per μm at 3.28 eV, and at 3.45 eV all of them do, a spread of 0.17 eV. By axis, it is first reached at 3.44 eV across c and 3.28 eV along c. In between, the strongest absorption falls back to 0.75 per μm, at 3.40 eV.", "Up to 10 eV, the mean ε₂, smoothed by 0.1 eV, has peaks of 2.3 at 4.5 eV and 8.1 at 7.1 eV.", "The remaining notes are on the crystal's structure and ground state.", "The crystal's relaxation began in space group C2/m with 12 atoms in the primitive cell, and ended within 0.03 Å of the higher symmetry of space group R-3m.", "The magnetic order is undecided, since the lowest states are too close to rank with confidence.", "The gap depends on the order: in r²SCAN+U+rVV10 and on the same k-points, another state, with a net moment of 9.0 μB per formula unit, has a gap that is 0.37 eV narrower."]}, "run_times": {"this_property": ["HSE06 single point with band energies (24 atoms, 15 k-points, bands at 9 k-points, spin-polarised): 63 s on 32 vCPUs (Intel Xeon).", "r²SCAN+U+rVV10 single point with independent-particle optics (24 atoms, 64 k-points, 259 bands, k·p interpolation between the k-points, spin-polarised): 3.1 min on 16 vCPUs (Intel Xeon).", "r²SCAN+U+rVV10 single point with independent-particle optics (24 atoms, 64 k-points, 1 k-point for the optics, 81 empty bands, spin-polarised): 83 s on 16 vCPUs (Intel Xeon).", "Together these used 1.7 vCPU-hours."]}}